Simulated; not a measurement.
{"formula": "YAu8Zn2", "space_group": "C2/m", "property": "Mössbauer parameters", "of": {"nucleus": "197Au"}, "method": {"name": "r²SCAN", "program": "dft", "known_error": "Those of linear gold(I) were 11 to 38% too small, and those of square-planar gold(III) up to 1.9 mm/s off, most of all where the measured one is near zero."}, "notes": ["Spin–orbit coupling is left out, which can move the gradients at and beside Au. In our tests it moved some heavy elements' by next to nothing, and Bi's in Bi₂Se₃ by over half.", "Where the asymmetry is near 1, the signs and Vzz's axis say little."], "structure": {"cell": {"a": 14.8, "b": 4.057, "c": 6.895, "beta": 109.76}, "sites": [["Y", "2a", 0, 0, 0], ["Au", "4i", 0.1085, 0, 0.4682], ["Au", "4i", 0.1805, 0, 0.9171], ["Au", "4i", 0.3476, 0, 0.7741], ["Au", "4i", 0.4578, 0, 0.2792], ["Zn", "4i", 0.2801, 0, 0.334]], "relaxed_in": "r²SCAN", "starting_structure": "a calculated one from the Alexandria database"}, "values": {"sites": {"Au1": {"isomer_shift_mm_per_s": null, "quadrupole_splitting_mm_per_s": 0.92, "Vzz_1e21_V_per_m2": 8.16, "asymmetry": 0.59, "Vzz_axis": "at 53° to its shortest bond (to Zn)"}, "Au2": {"isomer_shift_mm_per_s": null, "quadrupole_splitting_mm_per_s": 0.84, "Vzz_1e21_V_per_m2": 7.35, "asymmetry": 0.68, "Vzz_axis": "along its bonds to Au and Y"}, "Au3": {"isomer_shift_mm_per_s": null, "quadrupole_splitting_mm_per_s": 1.66, "Vzz_1e21_V_per_m2": 15.1, "asymmetry": 0.45, "Vzz_axis": "at 55° to its shortest bond (to Zn)"}, "Au4": {"isomer_shift_mm_per_s": null, "quadrupole_splitting_mm_per_s": -0.79, "Vzz_1e21_V_per_m2": -6.53, "asymmetry": 0.97, "Vzz_axis": "at 36° to its shortest bond (to Zn)"}}}, "ground_state": {"method": "r²SCAN", "program": "dft", "energy_above_hull_meV_per_atom": 22, "magnetic_order": "none"}, "notes_on_the_results": {"notes": ["The parameters are for atoms at rest. Velocities are for the γ ray of 77.3 keV. The splitting has the sign of eQVzz, for the ground level's tabulated quadrupole moment Q of +547 mb (Stone, IAEA, INDC(NDS)-0833, 2021). A site's number counts its element's sites in the structure's order.", "At Au1 the isomer shift comes out as +1.10 mm/s.", "At Au2 the isomer shift comes out as +1.12 mm/s.", "At Au3 the isomer shift comes out as +2.07 mm/s.", "At Au4 the isomer shift comes out as +1.83 mm/s.", "By Löwdin's projections in the DFT code, Au1's d orbitals hold 9.76 electrons, and dxy + dx²−y² − (dxz + dyz)/2 − dz² is −0.02, with z along the axis of Vzz; Au2's d orbitals hold 9.73 electrons, and dxy + dx²−y² − (dxz + dyz)/2 − dz² is +0.03, with z along the axis of Vzz; Au3's d orbitals hold 9.73 electrons, and dxy + dx²−y² − (dxz + dyz)/2 − dz² is 0.00, with z along the axis of Vzz. These counts move charge from anions to cations, so they compare only between sites with like neighbours, and to about 0.03 electron. A positive imbalance makes Vzz more positive, but uneven p orbitals, which aren't counted, often outweigh it.", "The isomer shift is against a source in Pt, from the density at the nucleus by a straight line that is fitted to the measured shifts of 12 sites. It misses those by nearly a fifth of their range, so the shift isn't given as a value."]}, "run_times": {"this_property": ["r²SCAN single point with electric field gradients (11 atoms, 1,024 k-points): 31 s on 16 vCPUs (Intel Xeon).", "r²SCAN single point with electric field gradients on a coarser k-mesh as a check (11 atoms, 480 k-points): 2.1 min on 4 vCPUs (Intel Xeon).", "r²SCAN single point (11 atoms, 480 k-points): 23 s on 16 vCPUs (AMD EPYC).", "Together these used 23 vCPU-minutes."]}}